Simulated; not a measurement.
{"material": "amorphous In₅₂Ga₃₄W₁₄ oxide", "family": "amorphous oxide semiconductors", "design": {"base": "In", "second": "Ga", "second_percent": 34, "third": "W", "third_percent": 14, "fourth": null, "fourth_percent": 0}, "nominal_atomic_percent": {"Ga": 12.55, "In": 19.19, "O": 63.1, "W": 5.17}, "method": "One cell of this glass, which learned potentials quenched from the melt and DFT then relaxed. One cell's values scatter about the glass's. Springs kept the hot anions from pairing. So fast a quench leaves more disorder than a real glass has, and the composition may really crystallise or unmix. VASP then calculated the cells in r²SCAN+rVV10 at one k-point, without spin. A cell counts as relaxed if no force is over 0.15 eV/Å. A learned potential proposes how the ions follow a strain or a field, and directions in which it slides are pinned. That can leave one cell's modulus a fifth too high. The moduli are Voigt's averages, an upper bound. Neighbours are counted within 1.32 times the cation's usual distance to its three nearest anions, and their means are over the cations. The mean bond length averages each kind of bond's median. The formation energy is from the elements' crystals and molecules, whose runs had their own cutoff and k-meshes, with no correction. The electrons' responses are plain r²SCAN's. ε∞ is from our DFT code, by perturbation theory on a 3×3×3 mesh, with the cells as VASP had relaxed them. The ions' part of κ is VASP's, with Born charges from a finite field at one k-point. The spectrum is VASP's, of independent electrons on a 3×3×3 mesh, with the empty bands raised by HSE06's shift. Tauc's line is fitted where α is 30,000 to 200,000 per cm, and no gap is given where it ends well below the cells' lowest transitions. The index is at 633 nm, from our DFT code's ε∞, with that spectrum's dispersion.", "check_against_measurements": {"summary": "Against measurements on dense films and bulk glasses of oxides and oxynitrides, this method's mean error, and its root-mean-square error in a change, were: density 1% low and 5% (45 cases); Young's modulus 18% low and 21% (29 cases); index 1% high and 3% (34 cases); dielectric constant κ 3% low and 37% (76 cases); Tauc gap 13% low and 23% (31 cases, and 1 with no value). Over amorphous materials of all sorts, they were 1% high and 2% for 50 bond lengths, and 1% high and 13% for 53 coordination numbers. No formation energy or thermal conductivity was compared. Those cases had ε∞ from VASP's finite field at one k-point, so the index and κ with our DFT code's ε∞ haven't been compared with measurements.", "properties": {"density": {"bar": "met", "least_change_taken_as_resolved": "12%"}, "Young's modulus": {"bar": "missed, with an error in a change of 21% (23% among films), against a bar of 11% and 64% for predicting no change", "least_change_taken_as_resolved": "26%"}, "refractive index": {"bar": "missed, with an error in a change of 4.1% among films, against a bar of 3.5% and 19% for predicting no change", "least_change_taken_as_resolved": "7%"}, "dielectric constant κ": {"bar": "missed, with an error in a change of 37% (45% among films), against a bar of 15% and 90% for predicting no change", "least_change_taken_as_resolved": "57%"}, "mean bond length": {"bar": "missed, with an error in a change of 2.7% among films, against a bar of 2% and 22% for predicting no change", "least_change_taken_as_resolved": "4%"}, "mean coordination number": {"bar": "missed, with an error in a change of 13% (15% among films), against a bar of 10% and 69% for predicting no change", "least_change_taken_as_resolved": "17%"}}}, "atoms_in_the_cell": {"Ga": 13, "In": 19, "O": 63, "W": 5}, "density_g_per_cm3": 6.328, "youngs_modulus_gpa": 92.843, "mean_coordination": 5.162, "mean_bond_length_angstrom": 2.032, "formation_energy_ev_per_atom": -1.955, "static_dielectric_constant": 12.653, "refractive_index": 2.046, "tauc_gap_ev": 3.184, "bulk_modulus_gpa": 84.897, "shear_modulus_gpa": 35.228, "electronic_dielectric_constant": 4.006, "hse06_gap_between_levels_at_gamma_ev": 3.039, "failures": [], "structure_from_the_learned_potential": {"cubic_cell_side_angstrom": 10.996, "positions_angstrom": {"Ga": [[5.118, 10.634, 8.027], [8.711, 6.055, 6.914], [10.929, 3.719, 8.009], [4.764, 10.696, 0.072], [8.917, 7.058, 2.35], [10.902, 1.051, 5.727], [1.104, 7.108, 10.809], [7.151, 8.13, 7.745], [8.009, 3.411, 9.228], [10.185, 9.073, 6.798], [5.067, 2.576, 9.867], [7.532, 0.922, 0.118], [9.125, 9.922, 3.981]], "In": [[5.856, 0.539, 4.925], [2.248, 9.932, 1.798], [10.817, 4.796, 4.28], [6.435, 8.356, 4.534], [1.975, 9.636, 9.004], [8.268, 0.44, 7.627], [10.41, 1.256, 2.256], [0.642, 7.791, 3.574], [8.517, 6.418, 10.342], [4.37, 7.515, 9.558], [3.395, 4.637, 1.447], [10.813, 4.275, 0.202], [1.244, 6.935, 7.199], [1.859, 1.693, 0.018], [5.057, 4.349, 7.249], [2.353, 1.506, 7.454], [2.578, 4.539, 9.282], [7.462, 3.581, 1.623], [2.801, 9.645, 5.59]], "O": [[1.817, 5.349, 0.216], [0.748, 3.217, 9.641], [10.494, 6.188, 2.74], [3.505, 3.225, 10.772], [6.732, 2.294, 4.082], [7.714, 6.496, 8.477], [10.497, 9.047, 4.893], [10.161, 10.957, 6.969], [0.451, 2.406, 6.892], [8.319, 8.146, 3.587], [9.926, 0.836, 4.206], [8.536, 2.216, 6.205], [9.175, 8.012, 0.729], [1.701, 0.756, 3.01], [0.136, 8.946, 9.992], [8.614, 4.248, 10.826], [0.99, 8.245, 1.339], [1.739, 0.658, 9.244], [4.933, 0.74, 9.51], [3.985, 1.651, 4.943], [3.638, 4.614, 5.646], [6.295, 2.427, 0.291], [0.575, 2.789, 1.402], [9.191, 4.873, 5.556], [8.605, 1.777, 1.387], [4.217, 5.708, 8.587], [8.486, 9.348, 7.808], [4.836, 9.725, 4.938], [2.319, 8.978, 3.649], [6.271, 0.593, 7.003], [1.179, 6.263, 5.027], [6.464, 7.181, 10.678], [4.15, 6.585, 0.591], [1.146, 3.174, 4.402], [2.794, 5.833, 3.097], [1.752, 0.657, 5.557], [6.642, 4.342, 5.89], [9.212, 4.316, 8.143], [5.821, 7.98, 2.393], [10.151, 7.203, 7.121], [9.864, 10.032, 2.255], [3.312, 2.969, 2.696], [2.155, 7.433, 9.253], [3.653, 9.29, 10.467], [8.146, 1.588, 9.351], [1.258, 4.982, 7.73], [7.507, 10.282, 4.743], [0.549, 10.982, 0.731], [7.297, 7.263, 6.136], [5.036, 6.652, 4.46], [1.135, 9.054, 7.117], [3.397, 10.524, 7.438], [8.974, 10.549, 10.598], [7.7, 5.911, 1.598], [5.543, 4.817, 1.857], [6.227, 3.63, 8.826], [10.558, 6.159, 10.369], [6.442, 10.542, 0.632], [3.105, 7.474, 6.088], [5.569, 8.843, 8.345], [3.687, 2.955, 8.118], [3.37, 0.459, 1.016], [8.802, 3.754, 3.406]], "W": [[3.387, 6.151, 4.791], [7.872, 3.349, 5.031], [5.845, 6.618, 1.305], [10.169, 9.596, 0.41], [2.499, 2.035, 3.959]]}}, "structure_relaxed_by_dft": {"cubic_cell_side_angstrom": 10.959, "positions_angstrom": {"Ga": [[5.105, 10.605, 7.978], [8.649, 6.021, 6.878], [10.881, 3.714, 8.016], [4.756, 10.672, 0.08], [8.909, 7.033, 2.343], [10.869, 1.067, 5.715], [1.078, 7.104, 10.756], [7.082, 8.095, 7.696], [7.975, 3.436, 9.226], [10.148, 9.031, 6.775], [5.031, 2.574, 9.823], [7.52, 0.913, 0.09], [9.121, 9.895, 3.98]], "In": [[5.857, 0.573, 4.886], [2.289, 9.87, 1.759], [10.791, 4.741, 4.205], [6.409, 8.345, 4.487], [1.968, 9.614, 8.971], [8.25, 0.437, 7.62], [10.368, 1.277, 2.252], [0.659, 7.74, 3.538], [8.505, 6.429, 10.243], [4.348, 7.489, 9.585], [3.383, 4.618, 1.449], [10.76, 4.304, 0.28], [1.233, 6.902, 7.166], [1.844, 1.708, 0.03], [5.045, 4.369, 7.229], [2.368, 1.51, 7.432], [2.557, 4.545, 9.275], [7.387, 3.541, 1.66], [2.785, 9.607, 5.557]], "O": [[1.795, 5.357, 0.242], [0.706, 3.23, 9.666], [10.495, 6.123, 2.646], [3.479, 3.222, 10.746], [6.757, 2.323, 3.981], [7.612, 6.45, 8.425], [10.521, 9.017, 4.865], [10.128, 10.913, 6.946], [0.449, 2.389, 6.911], [8.343, 8.112, 3.614], [9.904, 0.813, 4.188], [8.533, 2.197, 6.169], [9.138, 7.965, 0.706], [1.707, 0.698, 3.001], [0.137, 8.889, 9.938], [8.554, 4.293, 10.833], [0.943, 8.244, 1.334], [1.73, 0.671, 9.219], [4.902, 0.735, 9.468], [3.994, 1.643, 4.945], [3.635, 4.594, 5.608], [6.261, 2.394, 0.287], [0.591, 2.808, 1.452], [9.153, 4.875, 5.491], [8.582, 1.785, 1.359], [4.211, 5.699, 8.591], [8.433, 9.305, 7.778], [4.829, 9.716, 4.941], [2.374, 8.886, 3.61], [6.263, 0.62, 6.97], [1.147, 6.226, 5.014], [6.472, 7.116, 10.679], [4.141, 6.576, 0.651], [1.11, 3.098, 4.414], [2.695, 5.795, 3.074], [1.754, 0.645, 5.543], [6.63, 4.313, 5.872], [9.161, 4.329, 8.1], [5.848, 8.05, 2.362], [10.096, 7.164, 7.109], [9.772, 10.02, 2.217], [3.277, 2.957, 2.701], [2.163, 7.406, 9.216], [3.596, 9.253, 10.525], [8.151, 1.611, 9.319], [1.263, 4.954, 7.703], [7.49, 10.267, 4.723], [0.557, 10.942, 0.715], [7.23, 7.226, 6.08], [4.995, 6.632, 4.351], [1.133, 9.015, 7.091], [3.374, 10.477, 7.418], [8.961, 10.512, 10.514], [7.62, 5.867, 1.773], [5.498, 4.772, 1.851], [6.202, 3.644, 8.806], [10.527, 6.127, 10.259], [6.457, 10.458, 0.57], [3.101, 7.436, 6.062], [5.523, 8.814, 8.353], [3.687, 2.961, 8.104], [3.385, 0.499, 1.039], [8.893, 3.674, 3.389]], "W": [[3.35, 6.129, 4.748], [7.888, 3.35, 5.003], [5.849, 6.608, 1.357], [10.146, 9.571, 0.405], [2.49, 1.991, 3.957]]}}, "run_times": ["r²SCAN response to a field in our DFT code, 4 runs (100 atoms): 30 to 33 s each on one H100."]}